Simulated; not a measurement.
{"fragment": "H2O2", "formula": "H2O2", "covered_by": "O*, 12 in the cell, or 10.7 a nm²", "face": "Mo(110)", "about": "Part of a network of reactions for the thermal atomic layer deposition of Mo on itself. The slab was cut from the crystal at rev-vdW-DF2's lattice (a = 3.149 Å), and is 6.7 Å thick, with its lowest 50% of atoms held. In rev-vdW-DF2's tests of this slab with Cl, CO and an adatom, a finer k-mesh than the energies' moved an energy of adsorption by up to 0.03 eV (1.5%), a wider cell (where the site was the same) by 0.02 eV (0.8%), and more held layers by 0.02 eV (0.9%), where the percentages are of those energies' mean size. ", "method": "Plane-wave PAW DFT in our DFT code. rev-vdW-DF2 made the structures and vibrations, from starts that learned potentials proposed, and r²SCAN+rVV10, optB88-vdW and RPBE are single points on those structures. optB88-vdW is close kin to rev-vdW-DF2, so their agreement shows little. RPBE has no dispersion, so it binds large fragments too weakly, to the slab and to each other. A star marks what is adsorbed. Energies are electronic, with no zero-point energy unless they say so. PET-MAD ran with D3 dispersion. The slab is Mo64, with its lowest 32 atoms held, in a cell of 1.12 nm² by 22.5 Å, with a dipole correction. Its k-mesh is 2×2 shifted for structures and 3×3 for energies, which are extrapolated from a Gaussian smearing of 0.2 eV. Each energy had a search for lower electronic states. rev-vdW-DF2's also tested for a magnet, and the other methods have spin only where it found one. In a bond or a structure the slab's atoms are marked (s) and the layer's (l), and z is from the slab's highest atom under the layer alone. Atoms count as bonded within 1.22 times the sum of their covalent radii plus 0.1 Å, and hollows of different stacking aren't told apart. Wavenumbers are with the slab held still, so by the reduced mass the stretch of a bond to one of its atoms is too low, by up to about half where that atom is much the lighter. The layer is held still too, so the stretch of a heavy atom's bond to one of its light atoms can be several times too low. The layer's copies are spectators, and whatever the equation names is added to them. Every structure has that same count, which stay whole on the slab but are arranged anew, and its energy is taken against the layer alone, as its own search arranged it, which needn't be the lowest way. What is added can squeeze the spectators into the rest of a small cell, which can cost more than on a wide face at this coverage. Only a metal atom that is added, bare or in a complex, may bond to spectators, and not if one of its ligands is their like. Any other bond to one counts as another species, and so as another step. Whether such a layer would form, or last at a process's temperature, isn't tested here.", "the_layer_alone_in_rev-vdW-DF2": {"copies_by_their_bonds": {"O to 3 Mo": 11, "O to 4 Mo": 1}}, "known_errors": ["Against 9 binding energies of H, O and small molecules on Ru, Rh and Ir, derived from measurements, the mean absolute error was 0.33 eV (29% of the mean size) in rev-vdW-DF2, 0.49 (43%) in r²SCAN+rVV10, 0.33 (29%) in optB88-vdW and 0.29 (25%) in RPBE. In rev-vdW-DF2, all of them were too strong. RPBE's error is mostly that of NH₃ and two alkanes, which it binds too weakly or not at all. In rev-vdW-DF2, 7 differences between them of over 0.2 eV (0.61 on average) were 25% off, and 100% had the right sign. So rev-vdW-DF2 missed our pass mark (0.2 eV and 25%, with differences under 50% off and 85% right in sign). Trends between faces are barely tested. No measured case had a halogen, a precursor or a large ligand, or was on Mo or a compound.", "That check is of clean faces. Among spectators only two values were checked, water's binding among O on Ru and CO's barrier to burning among O on Rh (with 0.44 of a layer, against the measured 0.5), and the mean absolute error was 0.18 eV (20% of the mean size) in rev-vdW-DF2, 0.33 (37%) in r²SCAN+rVV10, 0.18 (21%) in optB88-vdW and 0.27 (30%) in RPBE. These are too few for a pass.", "A lower arrangement may exist. A fragment that is no step's reactant has seldom had such a start.", "Of 161 random states and tops on covered faces, a search twice as long from another seed found one lower by over 0.1 eV for 29 (18%), by 1.12 eV at most, and only a higher one for 25. It found one for 1 of the 2 that had none.", "In 14 random cases with no spin in the narrower cells, VASP's r²SCAN+rVV10 gave the saddles' heights over their two ends within 0.008 eV of this program's on average (1.0% of their mean size), and 0.04 eV at worst."], "search": "The learned potential PET-MAD relaxed 72 starts, and then 32 changes to the lowest. Some were set aside, as it broke up (10 starts). Another learned potential relaxed the lowest again. DFT relaxed 5 of the proposed structures.", "reaction": "H2O2(g) → H2O2*", "its_energy_eV": {"covered": {"rev-vdW-DF2": -0.91, "r²SCAN+rVV10": -1.03, "optB88-vdW": -0.96, "RPBE": -0.13, "range": "0.90 eV, 119% of their mean size (0.12 eV without RPBE)", "signs": "agree"}}, "in_rev-vdW-DF2": {"bonded": "O to 1 Mo", "bonds_to_the_slab_Å": {"O3–Mo(s)": [2.3]}, "own_bonds_Å": {"O1–H2": 0.99, "O1–O3": 1.48, "O3–H4": 0.99}, "bader_charge_e": 0.03, "bader_charges_e": {"O1": -0.54, "H2": 0.6, "O3": -0.62, "H4": 0.6}, "work_function_eV": {"the_layer_alone": 5.94, "with_it": 5.37}, "wavenumbers_cm-1": "42 117 123 179 272 512 557 746 1192 1416 3352 3517", "to_the_nearest_spectators_Å": ["H2–O(l) 1.97", "O3–O(l) 2.68", "H2–O(l) 2.83"], "structure_Å": "O1 0.00 0.00 2.61; H2 0.25 -0.96 2.56; O3 1.28 0.57 2.11; H4 1.36 1.37 2.68; Mo(s) 1.20 1.28 -0.07; O(l) 0.83 -2.14 1.09; O(l) 2.49 2.64 0.91; O(l) -1.86 -2.14 1.09"}, "notes": ["On the clean face it relaxed to 2 OH*."], "doubts": ["Some of these results are doubtful; see the notes after them."], "notes_on_the_results": {"doubts": ["In rev-vdW-DF2 3 of 5 starts of H2O2* didn't stay as they were. The lowest of those became 2 OH*, 4.57 eV below the given state, which may be short-lived."]}, "run_times": ["a search for a fragment's layers with the learned potential PET-MAD (89 atoms): 1,288 s on 16 vCPUs (AMD EPYC).", "anneals by molecular dynamics, and relaxations with a learned potential, and not DFT (76 atoms): 125 s on one shared H100.", "relaxations with a learned potential, and not DFT, 2 runs (76 to 80 atoms): 2 to 3 s each on one shared H100.", "rev-vdW-DF2 relaxation of a slab in our DFT code, 10 runs (76 to 80 atoms): 40 to 593 s each on 16 vCPUs (AMD EPYC, Intel Xeon).", "rev-vdW-DF2 single point on a slab in our DFT code, with a search for lower electronic states, 3 runs (76 to 80 atoms): 17 to 302 s each on 16 vCPUs (AMD EPYC).", "a search for a fragment's poses with the learned potential PET-MAD (68 atoms): 184 s on 16 vCPUs (AMD EPYC).", "a search for a fragment's poses among spectators with the learned potential PET-MAD (80 atoms): 370 s on 16 vCPUs (AMD EPYC).", "r²SCAN+rVV10 single point on a slab in our DFT code, with a search for lower electronic states, 2 runs (76 to 80 atoms): 117 to 235 s each on 16 vCPUs (AMD EPYC).", "optB88-vdW single point on a slab in our DFT code, with a search for lower electronic states, 2 runs (76 to 80 atoms): 35 to 175 s each on 16 vCPUs (AMD EPYC, Intel Xeon).", "RPBE single point on a slab in our DFT code, with a search for lower electronic states, 2 runs (76 to 80 atoms): 31 to 59 s each on 16 vCPUs (AMD EPYC).", "rev-vdW-DF2 force constants of an adsorbate by finite differences in our DFT code (80 atoms): 539 s on 16 vCPUs (Intel Xeon)."]}